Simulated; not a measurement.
{"formula": "Ba12SrAu5", "space_group": "Immm", "property": "magnetic ground state among collinear orders", "method": {"name": "r²SCAN", "program": "dft", "known_error": "On metals with no moment on V to Ni or in an f shell in our tests, it told rightly whether a magnet has a net moment or is an antiferromagnet in 4 of 7, gave moments to 7 of 18 that have no magnetic order, and made weak magnets' moments several times too large. Its competing phases and elements may have used any of our builds. Put on one zero, their energies agreed within 0.13 meV per atom in nine of ten, but about one magnetic run in fifty ended in another state."}, "notes": ["The moments are spins alone, and a site's is that within a sphere whose radius is about 0.4 of its atom's shortest bond.", "A label such as Ba1 counts that element's sites, in the structure's order.", "The values with spin–orbit coupling rest on a further run, with no atom moved and the spins started along c. All the others leave it out.", "The polarisation is averaged over about 0.1 eV."], "caution": "Some of these results are doubtful; see the notes after them.", "structure": {"cell": {"a": 11.474, "b": 12.048, "c": 12.343}, "sites": [["Ba", "8l", 0, 0.1831, 0.3088], ["Ba", "8m", 0.3213, 0, 0.1731], ["Ba", "8n", 0.1943, 0.3281, 0], ["Sr", "2a", 0, 0, 0], ["Au", "2c", 0.5, 0.5, 0], ["Au", "4h", 0, 0.3689, 0.5], ["Au", "4j", 0.5, 0, 0.3785]], "relaxed_in": "r²SCAN", "starting_structure": "a calculated one from the Alexandria database"}, "values": {"magnetic_order": "ferromagnetic", "kind_of_order_is_decided_in_this_method": true, "net_moment_μB_per_formula_unit": 1.12, "magnetisation_T": 0.015, "site_moments_μB": {"Ba1": 0.05, "Sr": -0.08}, "spin_polarisation_at_fermi_level_percent": 3, "with_spin_orbit": {"net_spin_moment_μB_per_formula_unit": 0.88}, "without_it_on_the_same_k_points": {"net_spin_moment_μB_per_formula_unit": 1.06}, "list_of_orders": [{"order": "parallel spins", "energy_meV_per_magnetic_atom": -0.3}, {"order": "no moments", "energy_meV_per_magnetic_atom": 23}]}, "ground_state": {"method": "r²SCAN", "program": "dft", "energy_above_hull_meV_per_atom": 43}, "notes_on_the_results": {"notes": ["By their coarse meshes of k-points, the list's energies can be several meV off.", "DFT often gives a metal weak moments that the real one lacks, so this one's may not be real.", "This is the lowest state found from four collinear starts. The list's distances and energies, per magnetic atom, are from rougher runs with fewer k-points, on the structure relaxed from parallel spins. With the two compared states relaxed and with the full k-points, the best other state lies 20 meV per magnetic atom higher. Most of the moment lies outside the spheres of the atoms that count as magnetic, so these energies aren't couplings between those atoms' spins. The atoms that count as magnetic here are 1/3 of the Ba and all of the Sr."]}}